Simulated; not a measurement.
{"formula": "W2MoTe2Se4", "space_group": "P3m1", "property": "effective masses", "method": {"name": "r²SCAN+rVV10 without spin–orbit coupling or phonons, as the bare bands' conductivity masses, averaged over each edge's carriers at 300 K", "program": "The DFT code and BoltzTraP2 26.3.1", "known_error": "In our tests against HSE06 with spin–orbit coupling, r²SCAN's mean masses were 8% off for the electrons of 12 semiconductors and 13% off for the holes of nine, which were mostly too light."}, "notes": ["A carrier's mass is the harmonic mean over directions.", "The distance to the next band is the least at one k-point, among the states within 0.1 eV of the edge.", "Spin–orbit coupling on its heavy atoms can change the masses markedly.", "Values are capped at 50 mₑ. A heavier mass is only rough, and the interpolation's noise can make it far too light.", "The remaining notes are on the crystal's structure and ground state.", "The ground state's two gaps alone don't show whether spin–orbit coupling has inverted the bands.", "Without spin–orbit coupling, a narrow gap in r²SCAN+rVV10 of a compound of Sb, Te, Hg or Tl can be too wide as well as too narrow.", "With spin–orbit coupling a gap in r²SCAN+rVV10 is usually too narrow, unless the bands are inverted, so it needn't be nearer the real one than the gap without."], "caution": "The crystal's structure or ground state is in some doubt; see the notes after the results.", "values": {"electron_mass_mₑ": 0.74, "electron_masses_by_direction_mₑ": {"in the ab plane": 0.49, "along c": "over 50"}, "electron_density_of_states_mass_mₑ": 1.6, "effective_density_of_conduction_states_at_300_K_per_cm3": 4.9e+19, "conduction_bottom_at": "K", "distance_to_the_next_conduction_band_eV": 0.27, "hole_mass_mₑ": 0.88, "hole_masses_by_direction_mₑ": {"in the ab plane": 0.58, "along c": "over 50"}, "hole_density_of_states_mass_mₑ": 1.7, "effective_density_of_valence_states_at_300_K_per_cm3": 5.5e+19, "valence_top_at": "H", "distance_to_the_next_valence_band_eV": 0.65}, "structure": {"cell": {"a": 3.376, "c": 20.891}, "sites": [["W", "1a", 0, 0, 0], ["W", "1b", "1/3", "2/3", 0.3297], ["Mo", "1a", 0, 0, 0.6406], ["Te", "1b", "1/3", "2/3", 0.0893], ["Te", "1b", "1/3", "2/3", 0.9107], ["Se", "1a", 0, 0, 0.2512], ["Se", "1a", 0, 0, 0.4081], ["Se", "1b", "1/3", "2/3", 0.5623], ["Se", "1b", "1/3", "2/3", 0.7188]], "relaxed_in": "r²SCAN+rVV10", "starting_structure": "a calculated one from the Alexandria database"}, "ground_state": {"method": "r²SCAN+rVV10", "program": "dft", "energy_above_hull_meV_per_atom": 66, "magnetic_order": "none"}, "notes_on_the_results": {"notes": ["The conduction band comes within 0.02 eV of its bottom at H too.", "Electrons, whose edge lies at K: 0.49 mₑ in the ab plane and over 100000 along c, with a harmonic mean of 0.74. Their band comes within 0.02 eV of that edge at H, where the gap counts as direct. Their density-of-states mass, with all bands and valleys, is 1.56 mₑ. At the edge's own wavevector, the next band lies 0.27 eV higher. Among the states within 0.1 eV of the edge, that vertical distance is no smaller.", "Holes, whose edge lies at H: 0.58 mₑ in the ab plane and 1000 along c, with a harmonic mean of 0.88. Their density-of-states mass, with all bands and valleys, is 1.69 mₑ. At the edge's own wavevector, the next band lies 0.66 eV lower. Among the states within 0.1 eV of the edge, that vertical distance falls to about 0.65 eV.", "The remaining notes are on the crystal's structure and ground state.", "Another structure of this formula, one from the Materials Project in space group P-6m2, lies 26 meV per atom below the crystal."]}, "run_times": {"this_property": ["r²SCAN+rVV10 single point with band energies (9 atoms, 144 k-points, bands at 38 k-points): 13 s on 4 vCPUs (AMD EPYC).", "r²SCAN+rVV10 single point with band energies, 4 runs (9 atoms, 144 k-points): from 8 s (bands at 111 k-points) to 41 s (bands at 320 k-points) on 16 vCPUs (AMD EPYC), summing to 84 s.", "BoltzTraP2, band interpolation and Boltzmann transport (9 atoms, 3 bands, 229 irreducible k-points): 4 s on 4 vCPUs (AMD EPYC).", "Together these used 24 vCPU-minutes."]}}